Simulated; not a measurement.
{"formula": "Y8Te4SeS3", "space_group": "R-3m", "property": "Bader charges", "method": {"name": "r²SCAN+rVV10, with Bader's analysis of the density", "program": "our DFT code", "known_error": "In our tests on over 100 crystals, our DFT code's and VASP's mean charges of an element differed by 0.01 e in the median, and by about 0.3 e at most, in perchlorates, where our DFT code's match a calculation with all the electrons."}, "notes": ["A Bader charge is not an oxidation state: in a salt it's usually smaller, and in an alloy it also counts how the atoms share the space.", "Our own script averages the atoms' charges, and gives any maximum of the density on a bond between two like atoms of a non-metal or metalloid to those atoms.", "Electrons between the atoms, as in an electride, count as an atom's unless the density has a maximum there.", "The values leave out spin–orbit coupling."], "structure": {"cell": {"a": 8.201, "c": 20.742}, "sites": [["Y", "6c", 0, 0, 0.2342], ["Y", "18h", 0.1617, 0.8383, 0.0981], ["Te", "3a", 0, 0, 0], ["Te", "9e", 0.5, 0, 0], ["Se", "3b", 0, 0, 0.5], ["S", "9d", 0.5, 0, 0.5]], "relaxed_in": "r²SCAN+rVV10", "starting_structure": "a calculated one from the Alexandria database"}, "values": {"mean_charges_e": {"Y": 1.65, "Te": -1.44, "Se": -1.74, "S": -1.89}, "mean_basin_volumes_Å3": {"Y": 16.4, "Te": 39.2, "Se": 30.8, "S": 27.9}}, "ground_state": {"method": "r²SCAN+rVV10", "program": "our DFT code", "energy_above_hull_meV_per_atom": 40, "magnetic_order": "none"}, "run_times": {"this_property": ["Our DFT code, r²SCAN+rVV10 single point with Bader charges (16 atoms, 8×8×8 k-mesh): 25 s on 16 vCPUs (AMD EPYC)."]}}